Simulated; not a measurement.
{"formula": "NiTiO3", "space_group": "R-3", "property": "the band gap in LAK, TASK, mTASK or HLE17, semilocal stand-ins for a hybrid", "method": {"name": "a meta-GGA made for gaps, starting from the crystal as relaxed in r²SCAN+U (U = 2.4 eV on Ni and 1.4 eV on Ti)", "program": "VASP 6.6.1", "settings": {"functional": "mTASK"}, "run_in": "mTASK", "in_general": "Each meta-GGA is self-consistent on the ground state's structure and magnetic order, without spin–orbit coupling. In our tests against measured gaps, mean errors for s–p semiconductors and wide-gap insulators were: TASK +0.1 and −0.5 eV, mTASK +0.4 and +0.5, LAK −0.2 and −2.4, HLE17 −0.3 and −1.7, and r²SCAN −0.6 and −2.5. All were low for oxides with empty d shells, and TASK averaged −0.7 in oxides and fluorides. VASP gives the levels, and our own scripts find the band edges. Any check in GPAW calls Libxc through a wrapper of our own for LAK and HLE17, and makes some of its PAW files afresh."}, "structure": {"cell": {"a": 5.042, "c": 13.797}, "sites": [["Ni", "6c", 0, 0, 0.1496], ["Ti", "6c", 0, 0, 0.356], ["O", "18f", 0.0157, 0.7015, 0.2533]], "relaxed_in": "r²SCAN+U (U = 2.4 eV on Ni and 1.4 eV on Ti)", "starting_structure": "a measured one from the Crystallography Open Database"}, "values": {"band_gap_in_mTASK_in_eV": 2.82, "excess_of_the_least_direct_gap_over_the_band_gap_in_mTASK_in_eV": 0.03}, "notes_on_the_results": {"notes": ["Band gap in mTASK, by VASP, on the structure and in the magnetic order that r²SCAN+U gave: 2.82 eV, indirect. The least direct gap is 2.85 eV. That is in the zone of the magnetic cell, which is twice as large as the crystal's primitive cell and folds its bands.", "Band gap in r²SCAN+U itself, by our DFT code in the ground state: 3.27 eV, direct.", "Moments within atomic spheres in mTASK: Ni 1.72 μB (r²SCAN+U has 1.69)."]}, "run_times": {"this_calculation": ["VASP, mTASK ground state and band-edge search, including its r²SCAN start (20 atoms, 49 k-points, spin-polarised): 49 min on 16 vCPUs (AMD EPYC)."]}}